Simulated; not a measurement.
{"material": "MgBr₂ on ZrSe₂, antiparallel", "series": ["One layer on ZrSe₂, antiparallel, on a common lattice: the upper layer changes", "MgBr₂ on one layer, antiparallel, on a common lattice: the lower layer changes"], "method": "Plane-wave PAW DFT in VASP, with static nuclei and a dipole correction, for a free-standing stack. It's relaxed in r²SCAN+rVV10 at 380 eV and 12×12 k-points, and again in each of rev-vdW-DF2, optB86b-vdW and LDA, on that method's own lattice. The layers are strained to one lattice, at which their tensions cancel, so there is no moiré. HSE06-D3(BJ) gives single points on the r²SCAN+rVV10 structures, at 350 eV and 9×9 k-points. Levels are generalised Kohn–Sham ones, on the mesh and the lines of symmetry, or for HSE06 on its mesh and at the main method's edges and valleys. Spin–orbit coupling is left out unless it's named, and starts with spin were tried in r²SCAN+rVV10. Each layer's type of structure is assumed, and it may never have been made in that form. The whole upper layer is shifted along the cell's long diagonal, and at each shift only its mean place in the plane is held. Each stacking keeps its symmetry, which in the hollows is threefold. Barriers and stresses are read from a Fourier series through those energies and slopes. Real bilayers switch by moving their walls, so the barrier gives no coercive field. The FFT grids are set by hand, so that compared runs share them, and VASP warns wherever one is under its accurate size.", "definitions": "In the eclipsed stacking the facing anions lie over each other, and the hollow ones are a third and two thirds of the cell's long diagonal from it. A stacking's letters are its planes' sites from the bottom, with capitals for the anions and a space between layers. Two layers are parallel if the sites run the same way from the first plane of each to its second. The binding energy is against the layers alone on the same lattice, per area of one interface, and a spacing is between the facing planes of atoms. The potential's step is the electrostatic potential in the vacuum above less that below, and so is positive where the dipole points up. An electron's vacuum level is that much higher below than above. The polarisation is the dipole per area, which is ε₀ times the step. The moved electrons are those that cross the middle of a gap as the layers are put together.", "known_errors": ["Against measurements, r²SCAN+rVV10's mean absolute error, as a share of their mean, is 16% for the steps of BN's and four dichalcogenides' parallel stacks of 2 to 6 layers (chiefly Wang et al., arXiv:2108.07659, and Cao et al., arXiv:2407.20303; 14 values, mostly too low; 18% in changes between like cases, with 13 of 16 the right way; mark met); 2.8% for a BN bilayer's steps up to 1.7 GPa (arXiv:2609.30491; 5 values, mostly too high; 13% in changes between like cases, with 10 of 10 the right way; mark met); 6% for the splittings at K between the layers of WSe₂ (2 values; 36% in changes between like cases, with 1 of 1 the right way; mark met); 7% for bilayers' shear modes (10 values, mostly too low; 29% in changes between like cases, with 4 of 4 the right way; mark met); 6% for their breathing modes (7 values, mostly too low; 48% in changes between like cases, with 5 of 5 the right way; mark met); 51% for a shear wall's width in WS₂ (Weston et al., arXiv:1911.12664, who don't define it; 1 value, too high; mark missed); 0.3% for hexagonal layers' lattice constants, against their bulk crystals' (11 values, mostly too high; 2.2% in changes between like cases, with 53 of 53 the right way; mark met); 1.6% for the distances between layers' middles, against their bulk crystals' (13 values, mostly too high; 3.4% in changes between like cases, with 67 of 67 the right way; mark met). The marks are our own, and were set beforehand.", "Barriers and binding energies weren't checked against measurements. In an early sample of these bilayers, the bridge's energy differs from the RPA's by 6% (40 cases, and 30% at worst) in r²SCAN+rVV10, and by 77% (40 cases, mostly above, and 124% at worst) in HSE06-D3(BJ). Neither the RPA nor HSE06-D3(BJ) has its own spacings, on which that energy depends steeply.", "The LDA has no long-range dispersion. Its binding energies in an early sample of bilayers differ from r²SCAN+rVV10's by 34% (144 cases, mostly below, and 50% at worst).", "In an early sample, Quantum ESPRESSO differs from VASP by 7% (47 cases, mostly below, and at worst −9.9 against +1.9 mV) in the step, and 11% (56 cases, mostly below, and 18% at worst) in the bridge's energy. Each such percentage is the sum of the differences' sizes over the sum of the values'. A later case can differ by more than the sample's worst.", "A Janus layer's own step differs between the codes through Quantum ESPRESSO's potentials, which were made for PBE. In one MoSSe layer its step is 11% under VASP's with PseudoDojo's and 5% over with SG15's, while harder potentials move VASP's by under 2%.", "Band edges and gaps weren't checked against measurements. These methods' gaps, HSE06's included, are usually under a free layer's quasiparticle gap."], "layers_from_the_bottom": [{"layer": "ZrSe₂", "structure": "octahedral (T)", "r²SCAN+rVV10": {"own_lattice_constant_A": 3.791, "strain_percent": 0.28, "size_of_its_own_step_V": 0.0}}, {"layer": "MgBr₂", "structure": "octahedral (T)", "r²SCAN+rVV10": {"own_lattice_constant_A": 3.821, "strain_percent": -0.48, "size_of_its_own_step_V": 0.0}}], "symmetry": "The two hollow stackings aren't related by symmetry, so they can differ in energy, and their dipoles needn't be opposite.", "lattice_constant_A": {"r²SCAN+rVV10": 3.802, "rev-vdW-DF2": 3.792, "optB86b-vdW": 3.786, "LDA": 3.726}, "binding_energy_in_the_lower_hollow_meV_per_A2": {"r²SCAN+rVV10": 13.52, "LDA": 9.29}, "stackings": {"first hollow": {"sites": "AbC AcB", "spacing_A": {"r²SCAN+rVV10": 3.232, "rev-vdW-DF2": 3.171, "optB86b-vdW": 3.175, "LDA": 3.03}, "potential's_step_mV": {"r²SCAN+rVV10": 120.7, "rev-vdW-DF2": 148.5, "optB86b-vdW": 146.4, "LDA": 185.9, "HSE06-D3(BJ)": 93.1}, "upward_force_left_on_the_upper_layer_eV_per_A_per_cell": {"HSE06-D3(BJ)": -0.079}, "electrons_moved_up_1e12_per_cm2": {"r²SCAN+rVV10": [-2.81]}, "shear_mode_of_rigid_layers_per_cm": {"r²SCAN+rVV10": 15.1, "optB86b-vdW": 15.4, "LDA": 16.6}, "breathing_mode_of_rigid_layers_per_cm": {"r²SCAN+rVV10": 30.9, "rev-vdW-DF2": 31.6, "optB86b-vdW": 31.6, "LDA": 33.4}, "gap_eV": {"r²SCAN+rVV10": 0.873, "rev-vdW-DF2": 0.489, "optB86b-vdW": 0.48, "LDA": 0.311, "HSE06": 1.236}, "valence_and_conduction_edges_against_the_vacuum_above_eV": {"r²SCAN+rVV10": [-5.91, -5.037], "rev-vdW-DF2": [-5.666, -5.177], "optB86b-vdW": [-5.622, -5.142], "LDA": [-5.539, -5.228], "HSE06": [-6.132, -4.896]}, "their_places": {"r²SCAN+rVV10": ["Γ, with 100% and 0% on the layers from the bottom", "M, with 100% and 0% on the layers from the bottom"], "rev-vdW-DF2 with spin–orbit coupling": ["Γ, with 100% and 0% on the layers from the bottom", "M, with 100% and 0% on the layers from the bottom"], "HSE06": ["Γ, with 100% and 0% on the layers from the bottom", "M, with 100% and 0% on the layers from the bottom"]}}, "second hollow": {"sites": "AbC BaC", "energy_over_the_first_hollow_meV_per_cell": {"r²SCAN+rVV10": 7.79, "LDA": 13.74, "HSE06-D3(BJ)": 11.48}, "spacing_A": {"r²SCAN+rVV10": 3.291, "rev-vdW-DF2": 3.236, "optB86b-vdW": 3.237, "LDA": 3.124}, "potential's_step_mV": {"r²SCAN+rVV10": 80.4, "rev-vdW-DF2": 90.8, "optB86b-vdW": 90.4, "LDA": 94.9, "HSE06-D3(BJ)": 60.6}, "upward_force_left_on_the_upper_layer_eV_per_A_per_cell": {"HSE06-D3(BJ)": -0.077}, "electrons_moved_up_1e12_per_cm2": {"r²SCAN+rVV10": [-1.86]}, "shear_mode_of_rigid_layers_per_cm": {"r²SCAN+rVV10": 12.7, "optB86b-vdW": 12.6, "LDA": 12.0}, "breathing_mode_of_rigid_layers_per_cm": {"r²SCAN+rVV10": 30.2, "rev-vdW-DF2": 30.9, "optB86b-vdW": 31.0, "LDA": 31.3}, "gap_eV": {"r²SCAN+rVV10": 0.865, "rev-vdW-DF2": 0.481, "optB86b-vdW": 0.472, "LDA": 0.297, "HSE06": 1.229}, "valence_and_conduction_edges_against_the_vacuum_above_eV": {"r²SCAN+rVV10": [-5.94, -5.075], "rev-vdW-DF2": [-5.712, -5.231], "optB86b-vdW": [-5.666, -5.194], "LDA": [-5.611, -5.314], "HSE06": [-6.156, -4.927]}, "their_places": {"r²SCAN+rVV10": ["Γ, with 100% and 0% on the layers from the bottom", "M, with 100% and 0% on the layers from the bottom"], "rev-vdW-DF2 with spin–orbit coupling": ["Γ, with 100% and 0% on the layers from the bottom", "M, with 100% and 0% on the layers from the bottom"], "HSE06": ["Γ, with 100% and 0% on the layers from the bottom", "M, with 100% and 0% on the layers from the bottom"]}}, "bridge": {"sites": "midway between the hollows", "energy_over_the_first_hollow_meV_per_cell": {"r²SCAN+rVV10": 15.73, "LDA": 18.48, "HSE06-D3(BJ)": 22.19}, "spacing_A": {"r²SCAN+rVV10": 3.35, "LDA": 3.179}, "potential's_step_mV": {"r²SCAN+rVV10": 103.5, "LDA": 148.9, "HSE06-D3(BJ)": 80.0}, "upward_force_left_on_the_upper_layer_eV_per_A_per_cell": {"HSE06-D3(BJ)": -0.074}}, "eclipsed": {"sites": "AbC CbA", "energy_over_the_first_hollow_meV_per_cell": {"r²SCAN+rVV10": 62.13, "LDA": 55.56, "HSE06-D3(BJ)": 92.74}, "spacing_A": {"r²SCAN+rVV10": 3.82, "rev-vdW-DF2": 3.737, "optB86b-vdW": 3.733, "LDA": 3.65}, "potential's_step_mV": {"r²SCAN+rVV10": 98.7, "rev-vdW-DF2": 133.0, "optB86b-vdW": 133.2, "LDA": 153.1, "HSE06-D3(BJ)": 80.2}, "upward_force_left_on_the_upper_layer_eV_per_A_per_cell": {"HSE06-D3(BJ)": -0.068}}}, "sliding_between_the_hollows": {"change_in_the_step_from_the_first_to_the_second_mV": {"r²SCAN+rVV10": -40.3, "rev-vdW-DF2": -57.7, "optB86b-vdW": -56.0, "LDA": -91.0, "HSE06-D3(BJ)": -32.5}, "half_the_change_in_polarisation_pC_per_m": {"r²SCAN+rVV10": 0.178, "rev-vdW-DF2": 0.256, "optB86b-vdW": 0.248, "LDA": 0.403, "HSE06-D3(BJ)": 0.144}, "methods_agree_on_that_change's_sign": "yes", "methods_agree_on_the_lower_hollow": "yes", "barrier_from_the_lower_hollow_meV_per_cell": {"r²SCAN+rVV10": 15.97, "LDA": 19.3}, "barrier_from_the_lower_hollow_meV_per_A2": {"r²SCAN+rVV10": 1.276, "LDA": 1.605}, "barrier_from_the_higher_hollow_meV_per_cell": {"r²SCAN+rVV10": 8.18, "LDA": 5.56}, "largest_shear_stress_out_of_the_lower_hollow_MPa": {"r²SCAN+rVV10": 270.0, "LDA": 330.0}}, "r²SCAN+rVV10_along_the_long_diagonal": {"shift_from_the_eclipsed_stacking_A": [0.0, 1.098, 2.195, 2.744, 3.293, 3.842, 4.39, 5.488], "energy_meV_per_cell": [62.13, 39.57, 0.0, 8.18, 15.73, 13.07, 7.79, 40.63], "spacing_A": [3.82, 3.581, 3.232, 3.297, 3.35, 3.332, 3.291, 3.592], "potential's_step_mV": [98.7, 108.7, 120.7, 114.9, 103.5, 88.0, 80.4, 99.2]}, "r²SCAN+rVV10_structure_in_the_first_hollow": {"cell_A": [[3.2928, -1.9011, 0.0], [3.2928, 1.9011, 0.0], [0.0, 0.0, 24.0]], "fractional_positions": {"Se": "0.0000 0.0000 0.3048; 0.6667 0.6667 0.4351", "Zr": "0.3333 0.3333 0.3699", "Br": "0.0000 0.0000 0.5697; 0.3333 0.3333 0.6952", "Mg": "0.6667 0.6667 0.6325"}}, "run_times": ["r²SCAN+rVV10 relaxation in VASP, 15 runs (3 to 6 atoms): 53 to 460 s each on 8 vCPUs (AMD EPYC, Intel Xeon).", "r²SCAN+rVV10 relaxation in VASP, 6 runs (6 atoms): 244 to 556 s each on 16 vCPUs (AMD EPYC, Intel Xeon).", "r²SCAN+rVV10 single point and bands in VASP, 2 runs (6 atoms): 142 to 153 s each on 16 vCPUs (AMD EPYC).", "r²SCAN+rVV10 single points in VASP, 2 runs (6 atoms): 409 to 671 s each on 8 vCPUs (AMD EPYC).", "rev-vdW-DF2 relaxation in VASP, 18 runs (3 to 6 atoms): 27 to 414 s each on 8 vCPUs (AMD EPYC, Intel Xeon).", "rev-vdW-DF2 single point and bands in VASP, 2 runs (6 atoms): 126 to 144 s each on 8 vCPUs (AMD EPYC).", "rev-vdW-DF2 single point and bands with spin–orbit coupling in VASP, 2 runs (6 atoms): 264 to 506 s each on 16 vCPUs (AMD EPYC, Intel Xeon).", "rev-vdW-DF2 single points in VASP, 2 runs (6 atoms): 198 to 227 s each on 8 vCPUs (AMD EPYC).", "optB86b-vdW relaxation in VASP, 18 runs (3 to 6 atoms): 18 to 520 s each on 8 vCPUs (AMD EPYC, Intel Xeon).", "optB86b-vdW single point and bands in VASP, 2 runs (6 atoms): 58 to 100 s each on 8 vCPUs (AMD EPYC).", "optB86b-vdW single points in VASP, 2 runs (6 atoms): 241 to 283 s each on 8 vCPUs (AMD EPYC).", "LDA relaxation in VASP, 18 runs (3 to 6 atoms): 16 to 475 s each on 8 vCPUs (AMD EPYC, Intel Xeon).", "LDA single point and bands in VASP, 2 runs (6 atoms): 75 to 106 s each on 8 vCPUs (AMD EPYC).", "LDA single points in VASP, 2 runs (6 atoms): 103 to 225 s each on 8 vCPUs (AMD EPYC).", "HSE06-D3(BJ) single point in VASP, 4 runs (6 atoms): 959 to 1,792 s each on 32 vCPUs (AMD EPYC, Intel Xeon).", "r²SCAN+rVV10 single points with spin in VASP, 2 runs (6 atoms): 207 to 212 s each on 8 vCPUs (AMD EPYC).", "r²SCAN+rVV10 single points of the layers, together and alone, in VASP, 2 runs (6 atoms): 148 to 177 s each on 8 vCPUs (AMD EPYC)."]}